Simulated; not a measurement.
{"formula": "Ag2InBS4", "space_group": "I-4", "property": "relaxed structure and formation energy", "method": {"name": "r²SCAN", "program": "dft", "known_error": "On compounds other than oxides and halides in our tests, it missed measured formation enthalpies by 0.06 eV per atom and volumes by 1.6% on average. Its competing phases and elements may have used any of our builds. Put on one zero, their energies agreed within 0.13 meV per atom in nine of ten, but about one magnetic run in fifty ended in another state."}, "notes": ["A learned potential took the relaxation's first steps, and DFT finished it. No distortion of lower symmetry was looked for, except any that an order of spins or orbitals brings, so the crystal may be unstable against one.", "The hull is built from a list of measured and predicted phases of these elements, in the same method. Most of those were relaxed by a learned potential and then loosely by DFT, which in a few left the potential's cell as it was.", "In our tests the cohesive energies of 22 transition metals missed by 0.4 eV per atom on average, and a compound carries its elements' errors in proportion.", "A label such as Ag1 counts that element's sites, in the structure's order.", "Our list of phases has no other structure of this formula, so none was compared.", "r²SCAN puts Cu's and Ag's filled d levels too high, so such a compound's gap is typically 0.6 to 1.1 eV too narrow, and can close."], "structure": {"cell": {"a": 5.657, "c": 10.108}, "sites": [["Ag", "2a", 0, 0, 0], ["Ag", "2c", 0, 0.5, 0.25], ["In", "2b", 0, 0, 0.5], ["B", "2d", 0, 0.5, 0.75], ["S", "8g", 0.1993, 0.2954, 0.6437]], "relaxed_in": "r²SCAN", "before_relaxation": {"source": "a calculated one, made by putting other elements into a structure from the Materials Project or the Crystallography Open Database and relaxing it with the learned potential PET-OMat", "space_group": "I-4", "cell": {"a": 5.677, "c": 10.226}, "sites": [["Ag", "2a", 0, 0, 0], ["Ag", "2c", 0, 0.5, 0.25], ["In", "2b", 0, 0, 0.5], ["B", "2d", 0, 0.5, 0.75], ["S", "8g", 0.2002, 0.2965, 0.6444]]}}, "values": {"formation_energy_eV_per_atom": -0.451, "energy_above_hull_meV_per_atom": 23, "cohesive_energy_eV_per_atom": 3.72, "band_gap_eV": 1.46, "gap_is_direct": false, "least_direct_gap_eV": 1.72, "density_g_per_cm3": 4.82, "volume_Å3_per_atom": 20.22, "magnetic_order": "none", "dimensions_of_bonding": 3, "is_polar": false, "nearest_neighbours_Å": {"B–S": 1.94, "In–S": 2.48, "Ag–S": 2.52}, "neighbours": {"Ag1": "4 S at 2.52 Å [AgS₄ tetrahedron]", "Ag2": "4 S at 2.62 Å [AgS₄, with angles of 100 and 131°]", "In": "4 S at 2.48 Å [InS₄ tetrahedron]", "B": "4 S at 1.94 Å", "S": "1 B at 1.94 Å, 1 In at 2.48 Å and 2 Ag at 2.52 and 2.62 Å"}, "shortest_distances_of_other_pairs_Å": {"Ag–Ag": 3.79, "Ag–In": 3.79}, "lowest_mixture_of_other_formulas": [{"formula": "AgBS2", "space_group": "R3c", "share_of_atoms": 0.5, "formation_energy_eV_per_atom": -0.371, "structure_is_by_analogy": true}, {"formula": "AgInS2", "space_group": "I-42d", "share_of_atoms": 0.5, "formation_energy_eV_per_atom": -0.576, "structure_is_from": "the Materials Project"}], "energy_above_that_mixture_meV_per_atom": 23}, "notes_on_the_results": {"notes": ["Through its 4 S, each Ag shares corners with 4 Ag (Ag–S–Ag 95°), 4 In and 4 B. Through its 4 S, In shares corners with 8 Ag and 4 B. Through its 4 S, B shares corners with 8 Ag and 4 In.", "The formation energy is relative to fcc Ag, tetragonal In, α-rhombohedral B and orthorhombic S₈.", "The relaxed crystal is itself among the listed phases, one from Alexandria.", "No moments survive from a start with parallel spins.", "The band gap is indirect, from a point near k = (0.55, 0.01, 0) to Γ. The least direct gap lies at Γ. Here k is in the reciprocal axes of the conventional cell."]}, "run_times": {"relaxation_and_ground_state": ["The learned potential PET-MAD, first guess at the structure, which DFT may not use (8 atoms): 16 s on 4 vCPUs (AMD EPYC).", "r²SCAN single point, 2 runs (8 atoms): 5 s (4×4×4 k-mesh, spin-polarised) and 31 s (245 k-points) on 4 vCPUs (AMD EPYC).", "r²SCAN relaxation (8 atoms, 4×4×4 k-mesh, 3 steps): 7 s on 4 vCPUs (Intel Xeon Platinum 8375C).", "r²SCAN single point with band energies, 2 runs (8 atoms, 4×4×4 k-mesh): 9 s (bands at 27 k-points) and 10 s (bands at 63 k-points) on 4 vCPUs.", "Together these used 5.2 vCPU-minutes."]}}